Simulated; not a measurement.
{"formula": "La2Pt6AlSi", "space_group": "Pmmn", "property": "optical response and colour of a metal", "method": {"name": "r²SCAN", "program": "dft", "known_error": "In our tests on 21 metals, its reflectance near 633 nm missed the measured one by 4 percentage points in the median, but by 19 to 28 in copper, TiN and AuAl₂, and in an earlier test by 38 in VN."}, "notes": ["The spectrum is that of independent particles, without local fields or spin–orbit coupling. The free electrons' damping isn't calculated, but taken as 0.1 eV. The transitions between bands are smeared by 0.1 eV, and their lifetimes, which would smooth peaks and dips, are left out.", "A reflectance is a flat surface's at normal incidence, and the colour is that of its mirror reflection in daylight. They and ε are means over polarisations. The film is free-standing and has that mean ε, and the sunlight is AM1.5G. The sphere is far smaller than the wavelength, and a value for a range is a mean over photon energy.", "r²SCAN misplaces the f levels of La, so the transitions from or to them are unreliable.", "The lowest plasmon is taken as the first energy at which ε₁ rises through zero with an ε₂ under 2, or under 5 if that zero is sharp. The strongest peak of energy loss can lie far higher. Over 8 eV ε₁ often grazes zero, so the plasmon can be many eV wide, and another zero could have counted. Its energy hasn't been tested against measurement."], "structure": {"origin_choice": 2, "cell": {"a": 5.575, "b": 8.693, "c": 8.21}, "sites": [["La", "4e", 0.25, 0.5037, 0.2226], ["Pt", "4e", 0.25, 0.5008, 0.6108], ["Pt", "4f", 0.0017, 0.25, 0.5047], ["Pt", "4f", 0.5017, 0.25, 0.0171], ["Al", "2a", 0.25, 0.25, 0.7672], ["Si", "2b", 0.25, 0.75, 0.7428]], "relaxed_in": "r²SCAN", "starting_structure": "a calculated one from the Alexandria database"}, "values": {"unscreened_plasma_energy_of_free_electrons_eV": 3.33, "least_unscreened_plasma_energy_over_polarisations_eV": 2.82, "polarisation_of_plasmon_and_onset": "along a", "lowest_plasmon_eV": 11.98, "interband_onset_eV": null, "reflectance_percent": {"450 nm": 49, "550 nm": 52, "633 nm": 55, "650 nm": 55}, "permittivity_at_633_nm": {"ε1": -1.6, "ε2": 19}, "interband_ε2": {"0.5 eV": 86, "0.75 eV": 47, "1 eV": 28, "1.25 eV": 23, "1.5 eV": 22, "2 eV": 18, "3 eV": 11, "5 eV": 7.4}, "plasmonic_quality_−ε1/ε2_at_633_nm": 0.09, "colour_CIELAB": {"L*": 77, "a*": 1, "b*": 4, "C*": 4}, "sunlight_absorbed_by_an_opaque_piece_percent": 42, "daylight_through_a_10_nm_film_percent": 27, "width_of_hyperbolic_range_eV": 0.0, "absorption_of_a_small_sphere_in_water_um2_per_um3": {"400 to 700 nm": 18, "700 to 1350 nm": 5.8}, "mean_interband_ε2_from_800_to_2500_nm": 37}, "ground_state": {"method": "r²SCAN", "program": "dft", "energy_above_hull_meV_per_atom": 46, "magnetic_order": "none"}, "notes_on_the_results": {"notes": ["The free electrons' plasma energy is 3.33 eV (3.7 along a, 2.8 along b and 3.4 along c). The plasmon is given for light polarised along a, where the crystal conducts best. That polarisation's ε₁ first rises through zero at 1.14 eV, but with an ε₂ of 21 that is too damped to count as a plasmon. The lowest zero that is sharp, or has little loss, is the plasmon at 11.98 eV.", "For light polarised along a, the ε₂ of the transitions between bands is already over 1 at 0.3 eV, the lowest energy that is looked at, so no onset is given. A clear window, in which it stays under 1 just above the plasmon, is looked for only where the plasmon lies under 5 eV.", "At 633 nm, by axis, ε is 2.4 + 24i along a, −4.6 + 17i along b and −2.6 + 15i along c. Depending on the polarisation, it reflects 55% along a, 57% along b and 52% along c, a contrast of 5 points.", "The absorption of a small sphere of it in water has no strong, clear peak between 0.5 and 5 eV, but rises to 70 μm² per μm³ by 5 eV. The sphere's plasmon needs ε₁ near −3.5 and a small ε₂.", "From 2.81 eV to 4.62 eV, ε₁ is negative for one polarisation and positive for another, and that is the widest of several such stretches. But to count as hyperbolic it has to be larger in size than ε₂ in both, and no such range is 0.05 eV wide. Within that stretch it comes nearest at 3.58 eV, where ε is −2.6 + 11i along a, 1.5 + 9.5i along b and 2.4 + 10i along c."]}, "run_times": {"this_property": ["r²SCAN single point with independent-particle optics (20 atoms, 160 k-points, 80-point k-mesh for the optics, 361 bands, k·p interpolation between the k-points): 1.9 min on 16 vCPUs (Intel Xeon)."]}}